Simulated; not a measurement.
{"material": "amorphous Lu₄₀Hf₃₇Al₂₃ oxide", "family": "amorphous high-κ oxides", "design": {"base": "Al", "second": "Hf", "second_percent": 37, "third": "Lu", "third_percent": 40, "fourth": null, "fourth_percent": 0, "nitrogen": 0}, "nominal_atomic_percent": {"Al": 8.57, "Hf": 13.78, "Lu": 14.9, "O": 62.76}, "method": "One cell of this glass, which learned potentials quenched from the melt and DFT then relaxed. One cell's values scatter about the glass's. Springs kept the hot anions from pairing. So fast a quench leaves more disorder than a real glass has, and the composition may really crystallise or unmix. VASP then calculated the cells in r²SCAN+rVV10 at one k-point, without spin. A cell counts as relaxed if no force is over 0.15 eV/Å. A learned potential proposes how the ions follow a strain or a field, and directions in which it slides are pinned. That can leave one cell's modulus a fifth too high. The moduli are Voigt's averages, an upper bound. Neighbours are counted within 1.32 times the cation's usual distance to its three nearest anions, and their means are over the cations. The mean bond length averages each kind of bond's median. The formation energy is from the elements' crystals and molecules, whose runs had their own cutoff and k-meshes, with no correction. The electrons' responses are plain r²SCAN's. The spectrum is of independent electrons on a finer mesh, with the empty bands raised by HSE06's shift. Tauc's line is fitted where α is 30,000 to 200,000 per cm, and no gap is given where it ends well below the cells' lowest transitions. The index is at 633 nm, from ε∞ in a finite field, with that spectrum's dispersion.", "check_against_measurements": {"summary": "Against measurements on dense films and bulk glasses of oxides and oxynitrides, this method's mean error, and its root-mean-square error in a change, were: density 1% low and 5% (45 cases); Young's modulus 18% low and 21% (29 cases); index 1% high and 3% (34 cases); dielectric constant κ 3% low and 37% (76 cases); Tauc gap 13% low and 23% (31 cases, and 1 with no value). Over amorphous materials of all sorts, they were 1% high and 2% for 50 bond lengths, and 1% high and 13% for 53 coordination numbers. No formation energy or thermal conductivity was compared.", "properties": {"density": {"bar": "met", "least_change_taken_as_resolved": "12%"}, "Young's modulus": {"bar": "missed, with an error in a change of 21% (23% among films), against a bar of 11% and 64% for predicting no change", "least_change_taken_as_resolved": "26%"}, "refractive index": {"bar": "missed, with an error in a change of 4.1% among films, against a bar of 3.5% and 19% for predicting no change", "least_change_taken_as_resolved": "7%"}, "dielectric constant κ": {"bar": "missed, with an error in a change of 37% (45% among films), against a bar of 15% and 90% for predicting no change", "least_change_taken_as_resolved": "57%"}, "Tauc gap": {"bar": "missed, with an error in a change of 23%, against a bar of 9% and 39% for predicting no change", "least_change_taken_as_resolved": "26%"}, "mean bond length": {"bar": "missed, with an error in a change of 2.7% among films, against a bar of 2% and 22% for predicting no change", "least_change_taken_as_resolved": "4%"}, "mean coordination number": {"bar": "missed, with an error in a change of 13% (15% among films), against a bar of 10% and 69% for predicting no change", "least_change_taken_as_resolved": "17%"}}}, "atoms_in_the_cell": {"Al": 9, "Hf": 14, "Lu": 15, "O": 64}, "density_g_per_cm3": 8.074, "youngs_modulus_gpa": 116.89, "mean_coordination": 5.658, "mean_bond_length_angstrom": 2.101, "formation_energy_ev_per_atom": -3.629, "static_dielectric_constant": 13.851, "refractive_index": 1.948, "tauc_gap_ev": 5.818, "bulk_modulus_gpa": 106.669, "shear_modulus_gpa": 44.365, "electronic_dielectric_constant": 3.7, "hse06_gap_between_levels_at_gamma_ev": 5.38, "failures": [], "structure_from_the_learned_potential": {"cubic_cell_side_angstrom": 11.001, "positions_angstrom": {"Al": [[6.074, 5.388, 2.707], [1.13, 6.692, 3.114], [3.269, 3.798, 1.939], [8.321, 7.657, 7.177], [0.559, 4.606, 8.462], [4.167, 7.71, 3.534], [0.523, 2.771, 0.9], [1.212, 5.637, 10.934], [4.487, 3.924, 4.783]], "Hf": [[6.171, 4.097, 0.015], [3.872, 6.788, 0.792], [7.646, 9.134, 1.792], [0.273, 9.474, 5.421], [4.227, 10.447, 1.65], [1.68, 4.17, 5.654], [2.841, 10.669, 7.498], [10.918, 10.992, 9.302], [6.585, 0.379, 10.658], [7.898, 4.247, 7.711], [9.89, 8.045, 9.95], [9.417, 5.754, 1.361], [0.001, 1.83, 6.519], [2.163, 9.205, 10.489]], "Lu": [[6.057, 1.957, 2.741], [5.626, 8.62, 9.06], [0.077, 10.828, 1.75], [5.736, 6.315, 6.326], [4.059, 4.897, 8.631], [8.185, 0.307, 7.776], [9.65, 3.273, 3.399], [2.132, 1.384, 3.496], [3.13, 1.818, 10.099], [10.148, 6.209, 5.263], [2.176, 7.363, 7.719], [9.433, 2.851, 10.058], [5.676, 9.438, 5.252], [5.484, 1.448, 6.733], [8.36, 0.005, 4.261]], "O": [[10.096, 1.559, 8.308], [9.082, 10.372, 2.228], [9.694, 8.214, 6.205], [6.865, 9.337, 10.858], [5.771, 5.094, 4.391], [0.854, 0.022, 7.205], [8.131, 5.966, 6.455], [1.958, 8.934, 6.279], [4.485, 9.394, 3.319], [10.906, 1.314, 10.997], [8.353, 7.378, 8.889], [3.438, 9.159, 8.731], [1.981, 5.544, 9.118], [9.276, 5.448, 3.357], [0.959, 5.358, 4.244], [10.501, 6.174, 10.385], [0.715, 3.812, 10.397], [4.537, 7.56, 5.179], [1.701, 2.096, 5.382], [2.766, 7.148, 2.721], [10.99, 9.616, 10.975], [8.906, 7.725, 0.925], [2.05, 7.289, 0.013], [6.218, 10.75, 8.665], [0.414, 6.001, 1.67], [2.759, 5.073, 0.882], [9.831, 3.696, 1.146], [10.374, 3.453, 5.419], [4.559, 3.374, 10.055], [2.22, 10.355, 1.268], [4.084, 1.103, 2.729], [7.531, 2.363, 7.28], [5.117, 5.936, 10.491], [0.793, 8.436, 8.987], [3.704, 1.445, 8.036], [4.533, 0.502, 10.871], [6.66, 2.275, 0.672], [0.752, 5.73, 6.855], [4.368, 6.89, 7.961], [6.366, 10.889, 1.804], [0.228, 2.0, 2.568], [9.827, 4.239, 8.347], [1.236, 3.251, 7.534], [5.306, 6.928, 2.349], [2.317, 2.498, 1.212], [8.292, 1.012, 9.919], [0.866, 10.611, 3.854], [7.301, 9.084, 3.764], [6.65, 8.268, 6.963], [4.252, 10.737, 6.111], [3.046, 3.706, 3.705], [5.065, 4.017, 1.988], [7.321, 5.179, 1.491], [3.598, 4.606, 6.189], [4.146, 8.744, 0.256], [5.293, 2.413, 4.873], [8.036, 1.965, 3.548], [1.934, 0.073, 9.529], [5.929, 4.618, 7.616], [7.669, 4.115, 9.737], [9.458, 9.782, 8.692], [6.987, 0.046, 5.879], [0.205, 7.852, 4.104], [9.838, 0.233, 5.721]]}}, "structure_relaxed_by_dft": {"cubic_cell_side_angstrom": 10.953, "positions_angstrom": {"Al": [[6.085, 5.386, 2.699], [1.126, 6.641, 3.1], [3.264, 3.793, 1.953], [8.295, 7.655, 7.166], [0.561, 4.592, 8.458], [4.149, 7.666, 3.539], [0.515, 2.756, 0.909], [1.232, 5.607, 10.891], [4.475, 3.946, 4.774]], "Hf": [[6.141, 4.101, 0.005], [3.875, 6.763, 0.791], [7.579, 9.048, 1.784], [0.275, 9.45, 5.417], [4.204, 10.403, 1.638], [1.665, 4.155, 5.637], [2.817, 10.659, 7.463], [10.847, 10.898, 9.26], [6.555, 0.377, 10.6], [7.888, 4.233, 7.662], [9.84, 7.979, 9.901], [9.374, 5.726, 1.317], [10.925, 1.851, 6.513], [2.165, 9.161, 10.433]], "Lu": [[6.041, 1.963, 2.723], [5.605, 8.563, 9.026], [0.066, 10.775, 1.737], [5.743, 6.287, 6.311], [4.028, 4.812, 8.553], [8.155, 0.268, 7.699], [9.616, 3.294, 3.398], [2.127, 1.382, 3.487], [3.042, 1.832, 10.088], [10.094, 6.18, 5.247], [2.217, 7.336, 7.655], [9.376, 2.803, 10.019], [5.61, 9.425, 5.243], [5.464, 1.522, 6.743], [8.328, 0.0, 4.214]], "O": [[10.06, 1.534, 8.296], [9.034, 10.266, 2.207], [9.654, 8.201, 6.18], [6.822, 9.284, 10.803], [5.761, 5.11, 4.379], [0.826, 0.018, 7.157], [8.089, 5.962, 6.428], [1.982, 8.93, 6.242], [4.423, 9.353, 3.318], [10.893, 1.29, 0.007], [8.285, 7.281, 8.862], [3.441, 9.135, 8.677], [1.989, 5.531, 9.081], [9.209, 5.468, 3.323], [0.916, 5.284, 4.192], [10.476, 6.109, 10.304], [0.754, 3.77, 10.347], [4.48, 7.519, 5.195], [1.663, 2.094, 5.376], [2.774, 7.062, 2.716], [10.926, 9.54, 10.921], [8.863, 7.677, 0.876], [2.048, 7.26, 0.028], [6.174, 10.75, 8.611], [0.414, 5.968, 1.65], [2.767, 5.043, 0.866], [9.801, 3.675, 1.13], [10.284, 3.488, 5.443], [4.526, 3.353, 10.035], [2.203, 10.319, 1.259], [4.081, 1.113, 2.707], [7.575, 2.336, 7.262], [5.123, 5.916, 10.442], [0.805, 8.404, 8.928], [3.65, 1.507, 8.014], [4.499, 0.515, 10.828], [6.65, 2.265, 0.638], [0.754, 5.72, 6.824], [4.399, 6.837, 7.96], [6.345, 10.825, 1.801], [0.206, 1.987, 2.575], [9.796, 4.201, 8.309], [1.229, 3.243, 7.517], [5.317, 6.928, 2.34], [2.296, 2.493, 1.265], [8.318, 0.914, 9.904], [0.843, 10.575, 3.848], [7.23, 9.013, 3.757], [6.634, 8.275, 6.942], [4.2, 10.788, 6.056], [3.035, 3.713, 3.717], [5.058, 4.017, 1.996], [7.307, 5.152, 1.468], [3.578, 4.616, 6.179], [4.137, 8.715, 0.252], [5.294, 2.446, 4.846], [8.017, 1.968, 3.527], [1.907, 0.066, 9.467], [5.89, 4.481, 7.502], [7.628, 4.098, 9.672], [9.399, 9.666, 8.617], [6.93, 0.081, 5.823], [0.233, 7.811, 4.097], [9.767, 0.235, 5.721]]}}, "run_times": ["melt and quench on the learned potential PET-MAD-S 1.6 (with VASP's single points, to correct its pressure), 6 runs (102 atoms): 10,967 to 13,220 s each on 4 vCPUs (AMD EPYC).", "r²SCAN+rVV10 relaxation in VASP, 6 runs (102 atoms): 1,483 to 3,365 s each on 16 vCPUs (AMD EPYC, Intel Xeon).", "r²SCAN response to a field in VASP, 4 runs (102 atoms): 1,562 to 7,819 s each on 16 vCPUs (AMD EPYC, Intel Xeon).", "r²SCAN+rVV10 force constants in VASP, 4 runs (102 atoms): 890 to 2,291 s each on 16 vCPUs (AMD EPYC, Intel Xeon).", "r²SCAN+rVV10 elastic constants in VASP, 6 runs (102 atoms): 1,748 to 3,504 s each on 16 vCPUs (AMD EPYC, Intel Xeon).", "HSE06 levels in VASP, 4 runs (102 atoms): 334 to 1,114 s each on 16 vCPUs (AMD EPYC, Intel Xeon).", "r²SCAN optical spectrum in VASP, 4 runs (102 atoms): 1,200 to 2,764 s each on 16 vCPUs (AMD EPYC, Intel Xeon)."]}